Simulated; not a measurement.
{"formula": "CsSn2Cl5", "space_group": "I4/mcm", "property": "spin–orbit splittings at the band edges", "method": {"name": "r²SCAN with spin–orbit coupling", "program": "dft", "known_error": "In our tests on 11 semiconductors with no atom heavier than tellurium, r²SCAN's split-off energies were typically 5% under the measured ones (in Carrier and Wei, arXiv:cond-mat/0403409), while its gaps are usually too narrow, and its spin splittings have had only one test against measurement (Sakano et al., arXiv:1205.3005)."}, "notes": ["The bands, and so the gap, were made self-consistent with spin–orbit coupling, with no atom moved.", "The crystal has an inversion, which with time reversal keeps every level twofold, so no band's spins are split.", "Coordinates of k are in the reciprocal axes of the conventional cell.", "The remaining notes are on the crystal's structure and ground state.", "The gap of a halide in r²SCAN+rVV10 is typically 25 to 35% too narrow, by our tests."], "values": {"r²SCAN_gap_without_the_coupling_eV": 3.28, "r²SCAN_gap_with_the_coupling_eV": 3.23, "valence_top_at": "near k = (0.29, 0.29, 1)", "conduction_bottom_at": "zone-boundary point k = (0, 0, 1)", "valence_spin_splitting_meV": 0, "valence_spin_splitting_coefficient_α_eV_Å": 0, "conduction_spin_splitting_meV": 0, "conduction_spin_splitting_coefficient_α_eV_Å": 0}, "structure": {"cell": {"a": 8.067, "c": 14.77}, "sites": [["Cs", "4a", 0, 0, 0.25], ["Sn", "8h", 0.1788, 0.6788, 0], ["Cl", "4c", 0, 0, 0], ["Cl", "16l", 0.1643, 0.6643, 0.3738]], "relaxed_in": "r²SCAN+rVV10", "starting_structure": "a measured one from the Crystallography Open Database"}, "ground_state": {"method": "r²SCAN+rVV10", "program": "dft", "energy_above_hull_meV_per_atom": 0, "magnetic_order": "none"}, "notes_on_the_results": {"notes": ["Without the coupling, neither edge is a threefold level that lies clear of the other bands, so no split-off energy is given."]}, "run_times": {"this_property": ["r²SCAN single point, 2 runs (16 atoms): 7 s (3×3×3 k-mesh) and 10 s (75 k-points) on 4 vCPUs (AMD EPYC).", "r²SCAN single point with band energies (16 atoms, 3×3×3 k-mesh, bands at 39 k-points): 9 s on 16 vCPUs (AMD EPYC).", "r²SCAN single point with band energies, 2 runs (16 atoms, 3×3×3 k-mesh): 9 s (bands at 6 k-points) and 17 s (bands at 26 k-points) on 4 vCPUs (AMD EPYC).", "r²SCAN+SOC single point with band energies (16 atoms, 3×3×3 k-mesh, with a search for the band edges over many further k-points): 16 s on 16 vCPUs (AMD EPYC).", "Together these used 9.5 vCPU-minutes."]}}